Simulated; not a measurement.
{"formula": "PdSn4S3", "space_group": "Pm", "property": "plasma frequency and Fermi velocity", "method": {"name": "r²SCAN+rVV10", "program": "The DFT code and BoltzTraP2 26.3.1", "known_error": "In our tests on 28 metals, its plasma frequencies missed the measured ones by 13% in the median and were mostly too high, most of all in the magnets Fe and FeSn, at 1.7 and 2.6 times the measured."}, "notes": ["BoltzTraP2 interpolated the bands from 824 irreducible k-points. The sums over the Fermi surface are at 300 K, without spin–orbit coupling. The plasma frequency is Drude's, unscreened. All electrons are taken to have one mean free path λ, which isn't calculated. Correlations that make electrons heavier are left out."], "values": {"plasma_frequency_eV": 3.34, "rms_fermi_velocity_1e5_m_per_s": 7.98, "resistivity_times_mean_free_path_1e-16_ohm_m2": 36.8, "lowest_plasma_frequency_eV": 0.9, "highest_plasma_frequency_eV": 4.16, "resistivity_times_mean_free_path_along_best_axis_1e-16_ohm_m2": 24.4, "resistivity_times_mean_free_path_along_worst_axis_1e-16_ohm_m2": 383}, "structure": {"cell": {"a": 4.097, "b": 3.881, "c": 11.71, "beta": 101.04}, "sites": [["Pd", "1a", 0, 0, 0], ["Sn", "1a", 0.146, 0, 0.2334], ["Sn", "1a", 0.8175, 0, 0.765], ["Sn", "1b", 0.1858, 0.5, 0.4969], ["Sn", "1b", 0.5079, 0.5, 0.0213], ["S", "1a", 0.7698, 0, 0.5434], ["S", "1b", 0.3684, 0.5, 0.7275], ["S", "1b", 0.6097, 0.5, 0.2469]], "relaxed_in": "r²SCAN+rVV10", "starting_structure": "a calculated one from the Open Quantum Materials Database"}, "ground_state": {"method": "r²SCAN+rVV10", "program": "dft", "energy_above_hull_meV_per_atom": 87, "magnetic_order": "none"}, "notes_on_the_results": {"notes": ["The plasma frequency is 4.16 eV along b, 3.93 along a and 0.90 normal to the ab plane, with a root mean square of 3.34. On their own k-mesh, these sums have 0.15 states per eV and atom at the Fermi level.", "The resistivity times λ is 24.4 × 10⁻¹⁶ Ω m² along b, 26.3 along a and 383 normal to the ab plane, with a harmonic mean of 36.8."]}, "run_times": {"this_property": ["r²SCAN+rVV10 single point with band energies, 5 runs (8 atoms, 240 k-points): from 12 s (bands at 119 k-points) to 22 s (bands at 824 k-points) on 16 vCPUs (AMD EPYC), summing to 85 s.", "BoltzTraP2, band interpolation and Boltzmann transport, 3 runs (8 atoms, 4 bands): from 5 s (119 irreducible k-points) to 8 s (824 irreducible k-points) on 4 vCPUs (AMD EPYC), summing to 19 s.", "Together these used 24 vCPU-minutes."]}}